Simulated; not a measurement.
{"formula": "HfZrRhPd", "space_group": "F-43m", "property": "Bader charges", "method": {"name": "r²SCAN, with Bader's analysis of the density", "program": "our DFT code", "known_error": "In our tests on over 100 crystals, our DFT code's and VASP's mean charges of an element differed by 0.01 e in the median, and by about 0.3 e at most, in perchlorates, where our DFT code's match a calculation with all the electrons."}, "notes": ["A Bader charge is not an oxidation state: in a salt it's usually smaller, and in an alloy it also counts how the atoms share the space.", "Our own script averages the atoms' charges, and gives any maximum of the density on a bond between two like atoms of a non-metal or metalloid to those atoms.", "Electrons between the atoms, as in an electride, count as an atom's unless the density has a maximum there.", "The values leave out spin–orbit coupling."], "values": {"mean_charges_e": {"Hf": 1.57, "Zr": 1.58, "Rh": -1.74, "Pd": -1.42}, "mean_basin_volumes_Å3": {"Hf": 14.1, "Zr": 13.7, "Rh": 22.7, "Pd": 21.0}}, "structure": {"cell": {"a": 6.591}, "sites": [["Hf", "4a", 0, 0, 0], ["Zr", "4b", 0.5, 0.5, 0.5], ["Rh", "4c", 0.25, 0.25, 0.25], ["Pd", "4d", 0.75, 0.75, 0.75]], "relaxed_in": "r²SCAN", "starting_structure": "a calculated one from the Alexandria database"}, "ground_state": {"method": "r²SCAN", "program": "our DFT code", "energy_above_hull_meV_per_atom": 103, "magnetic_order": "none"}, "run_times": {"this_property": ["Our DFT code, r²SCAN single point with Bader charges (4 atoms, 14×14×14 k-mesh): 17 s on 4 vCPUs (Intel Xeon)."]}}